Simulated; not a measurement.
{"film": "amorphous In–Ga–Zn oxide (In:Ga:Zn = 2:3:1)", "defect": "an oxygen vacancy", "method": "Plane-wave PAW DFT in VASP 6.6.1, with the potentials In_d, Ga_d_GW, Zn, O and H, at 450 eV, in a periodic amorphous cell of about 72 metal atoms, made self-consistent at the one k-point (¼, ¼, ¼). Each run begins with a rough one in PBEsol, which in a charged cell gives a BRMIX warning, as it starts from neutral atoms. Every run is a single point at a structure that r²SCAN relaxed in our DFT code, in a cell that a learned potential had quenched. A defect's structure is a minimum from a search about one site. It needn't be the lowest there, nor its charge the stable one. The cell has one defect for about 100 O, and a uniform background cancels any charge. Its O are matched to the perfect film's by the least movement, which also names any vacant site, and a distance from the defect is from the nearest of that site and its H. The O K edge is the absorption of X-rays by one O's 1s electron, in the dipole approximation, as the mean of three polarisations. The cell is made self-consistent, without spin, with a whole 1s electron or half of one taken from that O and from the cell, in the meta-GGA r²SCAN or LAK. With that density held, the empty levels are found at four special k-points. A line's energy is its level, plus the cost in total energy of the whole hole in the same functional, plus one constant for each method, which puts crystalline ZnO's highest peak at 537.6 eV, the median of seven published spectra, which span 1.1 eV. Lines are Gaussians, 1 eV wide at half height, and there are no vibrations or excitations of a second electron. Everything is for 528 to 548 eV. The edge is where the cross-section first reaches 0.25 Mb, the mean energy is weighted by it, and a peak is a maximum that stands out by 3% of the highest. An initial-state shift is the depth of r²SCAN's 1s level with no hole, less the mean in the perfect cell. For that, the levels of the half of the atoms that lie furthest from the defect are aligned with the perfect cell's. The O is the hydroxyl's, or at a vacancy the one within 4 Å whose level the vacancy changes most, up or down. It's compared with the O at the same site of the perfect film. A film's spectrum would be the mean over all its O. In, Ga and Zn count as bonded to O within 2.65, 2.35 and 2.5 Å, and to H within 2.45, 2.2 and 2.25, and H to O within 1.3.", "film's_making": "The film is modelled by 8 cubic, periodic and stoichiometric cells of 174 atoms, with no surface and no hydrogen of their own. A learned potential cooled each from a melt, at 10 K/ps from 1,900 to 700 K, at no pressure. r²SCAN relaxed the cells to zero pressure, though a cube keeps a shear stress of about 1 GPa, and aged them: it put a vacancy (neutral, and +2) or a proton at each O, or a hydride beside each metal atom, relaxed, undid that and relaxed again, and kept any form that was over 0.04 eV lower with no O–O or metal–metal bond. A wider search can still find lower ones. A sputtered or ALD film isn't made so, and its structure may differ.", "known_errors": "At three sites in r²SCAN with a whole hole, a 3×3×3 mesh in place of the four k-points changed the cross-section by 1% on average, and moved the edge and peaks by at most 0.1 eV, though a faint peak can come or go. No larger cell was tried, and no second code has repeated a spectrum.", "lab_check": "Six measured peaks of crystalline β-Ga₂O₃, In₂O₃ and Mg(OH)₂ were compared with our nearest ones. On the scale that we had fixed beforehand, from the highest peaks of ZnO and MgO, r²SCAN's with a whole hole were 1.0 eV off on average, or 30% of the peaks' spacing, which misses our bar of 15%. That matched different peaks of MgO, so after seeing the spectra we set the scale here on ZnO alone. On it the miss is 0.5 eV (15%) with a whole hole in either functional, which is no fresh test. Half a hole does as well on the oxides, but gives no separate first peak in the hydroxide. The heights weren't checked, and we found no measured spectrum of a film like these or of a defect.", "series": "O K edges: oxygen vacancies in amorphous In–Ga–Zn oxide (In:Ga:Zn = 2:3:1)", "cell": {"name": "cell 1, site 167", "atoms_with_no_defect": "In24 Ga36 Zn12 O102", "side_Å": 13.03, "film's_density_g/cm³": 5.81}, "charge": "0", "metals_about_the_vacant_site_in_the_perfect_film": "InGa3", "atoms_within_4_Å_of_the_defect_or_described_below,_by_their_numbers_in_this_cell,_xyz_in_Å": "the vacant site: 0.00 0.00 0.00; In 7: -0.95 -0.61 1.37; O 166: 1.72 -0.44 -0.72; Ga 55: -1.54 0.97 -0.80; Ga 46: 1.58 1.42 -0.75; Ga 56: 0.51 -1.34 -1.80; O 120: -0.08 2.11 -0.93; O 129: -1.11 -0.46 -2.03; O 152: 0.21 -2.31 2.00; O 94: -3.19 0.85 0.11; O 145: -0.10 -3.04 -1.36; O 171: 2.72 2.00 0.60; O 111: -2.63 -2.01 1.15; Zn 68: 2.21 -1.67 2.18; Zn 69: 0.51 -3.47 0.43; O 158: -1.69 0.22 3.11; O 72: 1.62 -0.18 3.26; Zn 70: 3.32 -1.71 -0.54; O 100: 2.56 1.94 -2.24", "about_this_form": ["In r²SCAN this form's highest filled level lies 0.3 to 0.7 eV under the conduction edge. "], "O": "atom 100", "is": "the most changed O within 4 Å", "neighbours_(and_how_many_O_each_metal_has)": "Ga at 1.85 Å (4 O), Ga at 1.86 Å (4 O), In at 2.13 Å (5 O)", "from_the_defect_Å": 3.92, "in_the_perfect_film": "Ga at 1.81 Å (4 O), Ga at 1.92 Å (5 O), In at 2.12 Å (6 O)", "moved_from_there_Å": 0.2, "initial-state_shift_in_r²SCAN_eV": 0.23, "of_which_the_change_from_the_perfect_film_eV": 0.7, "absorption_in_the_perfect_film": {"cross-section_in_Mb_at_every_0.5_eV_from_528_eV": {"r²SCAN, whole hole": "0.00 0.00 0.00 0.00 0.00 0.00 0.02 0.06 0.12 0.25 0.47 0.75 0.91 0.83 0.78 0.85 0.87 0.91 0.96 0.95 0.96 0.93 0.77 0.66 0.63 0.60 0.53 0.44 0.36 0.31 0.30 0.31 0.34 0.36 0.36 0.36 0.33 0.32 0.35 0.35 0.32", "r²SCAN, half a hole": "0.00 0.00 0.00 0.00 0.00 0.02 0.04 0.08 0.14 0.24 0.37 0.53 0.66 0.75 0.84 0.84 0.85 0.94 1.04 1.08 1.17 1.14 1.01 0.94 0.94 0.87 0.74 0.59 0.47 0.42 0.40 0.43 0.45 0.44 0.44 0.40 0.37 0.40 0.40 0.37 0.34", "LAK, whole hole": "0.00 0.00 0.00 0.00 0.00 0.00 0.02 0.06 0.13 0.26 0.48 0.74 0.88 0.81 0.81 0.88 0.87 0.91 0.93 0.90 0.89 0.84 0.71 0.62 0.61 0.58 0.51 0.42 0.35 0.31 0.31 0.31 0.34 0.36 0.35 0.34 0.32 0.32 0.35 0.33 0.31"}, "peaks_in_eV_(and_Mb)": {"r²SCAN, whole hole": "534.0 (0.91), 537.1 (0.97), 545.2 (0.36), 547.2 (0.35)", "r²SCAN, half a hole": "538.2 (1.18), 544.0 (0.45)", "LAK, whole hole": "534.0 (0.88), 536.9 (0.94), 544.4 (0.36), 547.1 (0.35)"}, "edge_eV": {"r²SCAN, whole hole": 532.5, "r²SCAN, half a hole": 532.56, "LAK, whole hole": 532.46}, "mean_energy_eV": {"r²SCAN, whole hole": 538.73, "r²SCAN, half a hole": 539.17, "LAK, whole hole": 538.69}}, "absorption_with_the_defect": {"cross-section_in_Mb_at_every_0.5_eV_from_528_eV": {"r²SCAN, whole hole": "0.00 0.00 0.00 0.00 0.00 0.00 0.00 0.03 0.08 0.19 0.40 0.72 0.97 1.04 0.87 0.81 1.02 1.19 1.16 0.98 0.89 0.91 0.77 0.60 0.54 0.49 0.47 0.44 0.37 0.28 0.24 0.24 0.26 0.28 0.28 0.28 0.30 0.31 0.31 0.32 0.34", "r²SCAN, half a hole": "0.00 0.00 0.00 0.00 0.00 0.00 0.02 0.05 0.11 0.20 0.34 0.50 0.69 0.78 0.77 0.88 1.07 1.24 1.28 1.16 1.19 1.22 1.08 0.98 0.86 0.74 0.68 0.58 0.44 0.35 0.32 0.33 0.35 0.35 0.33 0.35 0.35 0.35 0.35 0.37 0.37", "LAK, whole hole": "0.00 0.00 0.00 0.00 0.00 0.00 0.01 0.03 0.09 0.19 0.41 0.71 0.95 1.03 0.86 0.84 1.05 1.16 1.12 0.94 0.85 0.85 0.71 0.56 0.52 0.48 0.45 0.41 0.35 0.28 0.24 0.25 0.26 0.28 0.28 0.27 0.29 0.30 0.31 0.32 0.33"}, "peaks_in_eV_(and_Mb)": {"r²SCAN, whole hole": "534.4 (1.05), 536.7 (1.20)", "r²SCAN, half a hole": "536.8 (1.29), 538.3 (1.23)", "LAK, whole hole": "534.4 (1.04), 536.6 (1.16)"}, "edge_eV": {"r²SCAN, whole hole": 532.69, "r²SCAN, half a hole": 532.7, "LAK, whole hole": 532.67}, "mean_energy_eV": {"r²SCAN, whole hole": 538.45, "r²SCAN, half a hole": 538.93, "LAK, whole hole": 538.42}}, "change_from_the_perfect_film_eV": {"edge": {"r²SCAN, whole hole": 0.19, "r²SCAN, half a hole": 0.14, "LAK, whole hole": 0.21}, "mean energy": {"r²SCAN, whole hole": -0.27, "r²SCAN, half a hole": -0.24, "LAK, whole hole": -0.27}}, "run_times": ["r²SCAN ground state, with core levels and field gradients, in VASP, 2 runs (173 to 174 atoms): 422 to 530 s each on 16 vCPUs (AMD EPYC).", "r²SCAN single point with a core hole, and its absorption at that density, in VASP, 2 runs (173 to 174 atoms): 1,755 to 2,031 s each on 16 vCPUs (AMD EPYC, Intel Xeon).", "r²SCAN single point with half a core hole, and its absorption at that density, in VASP, 2 runs (173 to 174 atoms): 1,662 to 3,638 s each on 16 vCPUs (AMD EPYC).", "LAK single point with a core hole, and its absorption at that density, in VASP, 2 runs (173 to 174 atoms): 1,538 to 4,529 s each on 16 vCPUs (AMD EPYC).", "LAK ground state, with core levels and field gradients, in VASP, 2 runs (173 to 174 atoms): 603 to 1,147 s each on 16 vCPUs (AMD EPYC)."]}